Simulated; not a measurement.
{"formula": "Cd(HF)(AsF6)2", "space_group": "P2_1/c", "property": "point defect", "of": {"defect": "W on As's site", "site": ["As", "4e", 0.4919, 0.6667, 0.6766]}, "method": {"name": "r²SCAN supercell at one k-point, searched from several starting structures in PBEsol, corrected for its size, and set against HSE06's band edges", "program": "VASP 6.6.1, with our DFT code for the band edges and the permittivity, and pydefect 0.10.1 for the correction"}, "notes": ["Each charge's spin was chosen at a k-point that splits degenerate levels, and in PBEsol unless another came close there, so a higher one may be the true one. Only the nearest neighbours are listed, so longer bonds may be left out.", "The remaining notes are on the crystal's structure and ground state.", "The gap of a halide in r²SCAN is typically 25 to 35% too narrow, by our tests."], "caution": "Some of these results are doubtful; see the notes after them.", "values": {"stable_charges": null, "transition_levels": null}, "structure": {"cell": {"a": 9.411, "b": 9.345, "c": 10.562, "beta": 104.02}, "sites": [["Cd", "4e", 0.2571, 0.1718, 0.0111], ["As", "4e", 0.0036, 0.6252, 0.2986], ["As", "4e", 0.4919, 0.6667, 0.6766], ["H", "4e", 0.1876, 0.036, 0.5941], ["F", "4e", 0.0476, 0.2249, 0.0756], ["F", "4e", 0.0487, 0.5252, 0.176], ["F", "4e", 0.1054, 0.2588, 0.8166], ["F", "4e", 0.1063, 0.5118, 0.4203], ["F", "4e", 0.1485, 0.0214, 0.2054], ["F", "4e", 0.1502, 0.7341, 0.3126], ["F", "4e", 0.2402, 0.0773, 0.5381], ["F", "4e", 0.3452, 0.723, 0.1569], ["F", "4e", 0.3497, 0.0654, 0.8178], ["F", "4e", 0.3896, 0.5407, 0.5676], ["F", "4e", 0.3954, 0.2069, 0.2201], ["F", "4e", 0.4582, 0.5799, 0.807], ["F", "4e", 0.4621, 0.253, 0.9587]], "relaxed_in": "r²SCAN", "starting_structure": "a measured one from the Crystallography Open Database"}, "ground_state": {"method": "r²SCAN", "program": "our DFT code", "energy_above_hull_meV_per_atom": 0, "magnetic_order": "none"}, "notes_on_the_results": {"notes": ["Charges from +1 to −1 were calculated, in a supercell of 68 atoms whose images lie 9.3 Å apart. There, at one mean-value k-point, away from Γ, VASP relaxed 14 defect structures with PBEsol, and then, with r²SCAN, the best at each charge that the defect held. A relaxation stops, often at its first step in the second functional, once it is predicted to gain under 4 meV more in the first or 8 meV in the second, and that gain is counted. One that runs out of steps may have up to 50 meV left. The size correction (after Kumagai and Oba) uses a static permittivity taken as 4.4 to 8.2 by axis. In our DFT code's perturbation theory with r²SCAN a polar vibration is too near zero in frequency to fix the permittivity, and that vibration is taken as real and very soft. Of two sites it is on the one that is lowest at a charge of +1, by 0.21 eV in PBEsol. Its other charges were started only there, and on another site its levels may differ.", "The band edges are HSE06's, by our DFT code, 7.0 eV apart. Aligned by the mean electrostatic potential, HSE06's valence-band top lies 1.16 eV below r²SCAN's, and its conduction-band bottom 0.47 eV above r²SCAN's, whose gap is 5.35 eV with the supercell's settings. Unless it is said below, a deep level stays put while those edges move, so its depth changes by that edge's shift.", "The defect's levels aren't settled, since at a charge of −1 the whole cell rearranged. Started from the same rearrangement, the perfect supercell gains nothing that matters in PBEsol, so the rearrangement is the defect's own, and reaches too far for this cell.", "The study goes on without counting those runs of the defect, so none of the numbers below is settled. As the Fermi level rises through the gap, the defect's charge goes from +1 to 0, then −1. (+1/0) lies 4.90 eV above the valence-band top and 2.09 eV below the conduction-band bottom. (0/−1) lies 6.89 eV above the valence-band top and 0.10 eV below the conduction-band bottom. A missing state could only deepen the donor level.", "At a charge of +1, it has 6 F at 1.81 to 1.89 Å, where As had 6 F at 1.69 to 1.78 Å. At a charge of 0, with one unpaired electron and 82% of the atoms' spin on one W, it has 6 F at 1.83 to 1.99 Å, where As had 6 F at 1.69 to 1.78 Å. At a charge of −1, with two unpaired electrons and 75% of the atoms' spin on one W, it has 6 F at 1.86 to 2.01 Å, where As had 6 F at 1.69 to 1.78 Å.", "Formation energy, not settled: 0.31 eV with the Fermi level in mid-gap (−3.18 eV at the valence-band top and 1.63 eV at the conduction-band bottom), under the conditions of growth that favour the defect most, with chemical potentials, counted from the elements at 0 K, of −6.31 eV for W and −2.16 eV for As, in equilibrium with solid CdF₂ from the Materials Project, solid WF₆ from the Materials Project, solid Cd(AsF₃)(AsF₆)₂ (structure by analogy) and solid Cd(HF₂)₂ from OQMD. Where the energy is below zero, the defect would form until it had moved the Fermi level.", "At a charge of 0 the defect can capture a hole from the valence-band top, which frees 4.90 eV. Its luminescence isn't settled, since its levels aren't, so these numbers are only for information. The atoms then move, by 3.4 amu^½ Å in mass-weighted distance, and give 1.29 eV to phonons, so the emission peaks at 3.61 eV. Of that relaxation, 0.60 eV is the correction for the cell's size, mostly for the ions' polarisation beyond it. The motion and its forces are only those within the cell. By the forces that set off that motion, the phonons' mean energy is 76 meV, and so the Huang–Rhys factor is 17. That makes the band 0.74 eV wide at half its height in the cold, and 0.78 eV at 300 K. The two states' parabolas cross 2.5 eV up, which is the classical barrier to capture without light. Any error in HSE06's gap passes into these energies.", "At a charge of −1 at least one starting structure didn't settle, or rearranged the whole cell, and is left out. Where W has a partly filled d or f shell, its levels are less sure, since r²SCAN misplaces such a shell. (0/−1) lies inside r²SCAN's own conduction band, and is in the gap only if it really stays put while that edge moves to HSE06's.", "These further numbers aren't settled. Another state at a charge of −1 isn't counted, since the whole cell rearranged. If it is counted, then by r²SCAN's own states, at +1, 0 and −1, (0/−1) lies 1.80 eV below the conduction-band bottom."], "on_the_method": {"known_error": "Twenty donors' levels were 0.15 eV from measured ones on average, but the seven deeper than 0.1 eV were 0.4 off and the worst 1.4; formation energies were 0.5 eV off for Schottky and Frenkel pairs, nearly all in halides, and a like calculation of neutral oxygen vacancies was 0.8 eV off."}}, "run_times": {"this_property": ["Our DFT code, r²SCAN single point (68 atoms, 12 k-points): 10 s on 16 vCPUs (AMD EPYC).", "Our DFT code, HSE06 single point with band energies (68 atoms, 6 k-points, bands at 1 k-point): 4.4 min on 32 vCPUs (Intel Xeon).", "Our DFT code, r²SCAN single point with band energies (68 atoms, 3×3×3 k-mesh, bands at 4 k-points): 13 s on 16 vCPUs (AMD EPYC).", "Our DFT code, r²SCAN DFPT Γ-point phonons, permittivity and Born charges with their ground state (68 atoms, 12 k-points, further k-points of its own for the field's response): 5.4 min on 16 vCPUs (AMD EPYC).", "pydefect, finite-size charge corrections, 16 runs: 2 to 5 s each on 4 vCPUs (AMD EPYC), summing to 58 s.", "Its runs, timed or not, include those on the perfect crystal, and any on an element, but not those behind its hull of competing phases."]}}